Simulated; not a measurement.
{"formula": "C12H19N3O4", "space_group": "Pc", "property": "spin–orbit splittings at the band edges", "method": {"name": "r²SCAN with spin–orbit coupling", "program": "dft", "known_error": "In our tests on 11 semiconductors with no atom heavier than tellurium, r²SCAN's split-off energies were typically 5% under the measured ones (in Carrier and Wei, arXiv:cond-mat/0403409), while its gaps are usually too narrow, and its spin splittings have had only one test against measurement (Sakano et al., arXiv:1205.3005)."}, "notes": ["The bands, and so the gap, were made self-consistent with spin–orbit coupling, with no atom moved.", "Coordinates of k are in the reciprocal axes of the conventional cell.", "The remaining notes are on the crystal's structure and ground state.", "In a crystal of molecules, the gap in r²SCAN+rVV10 was typically 35 to 45% narrower than by G₀W₀ in our tests."], "structure": {"cell": {"a": 4.715, "b": 12.464, "c": 11.231, "beta": 99.24}, "sites": [["C", "2a", 0, 0.0131, 0], ["C", "2a", 0.0724, 0.2266, 0.9379], ["C", "2a", 0.1666, 0.0399, 0.9121], ["C", "2a", 0.1453, 0.4643, 0.6022], ["C", "2a", 0.2055, 0.1474, 0.8827], ["C", "2a", 0.3059, 0.3677, 0.565], ["C", "2a", 0.5303, 0.3196, 0.663], ["C", "2a", 0.5796, 0.2708, 0.165], ["C", "2a", 0.6361, 0.2112, 0.6258], ["C", "2a", 0.7123, 0.3018, 0.2925], ["C", "2a", 0.8705, 0.0922, 0.0577], ["C", "2a", 0.8997, 0.2014, 0.0267], ["H", "2a", 0.0985, 0.3102, 0.9146], ["H", "2a", 0.1461, 0.3069, 0.5301], ["H", "2a", 0.3391, 0.1657, 0.8157], ["H", "2a", 0.4382, 0.3122, 0.746], ["H", "2a", 0.391, 0.3212, 0.137], ["H", "2a", 0.4052, 0.3928, 0.4876], ["H", "2a", 0.461, 0.1529, 0.6095], ["H", "2a", 0.5032, 0.1885, 0.1666], ["H", "2a", 0.5609, 0.2814, 0.3526], ["H", "2a", 0.5868, 0.4609, 0.267], ["H", "2a", 0.7113, 0.375, 0.684], ["H", "2a", 0.8017, 0.1782, 0.6951], ["H", "2a", 0.7467, 0.0696, 0.1271], ["H", "2a", 0.7244, 0.2182, 0.5419], ["H", "2a", 0.8184, 0.359, 0.0538], ["H", "2a", 0.8363, 0.4435, 0.3918], ["H", "2a", 0.9122, 0.2583, 0.3213], ["H", "2a", 0.9384, 0.4409, 0.2555], ["H", "2a", 0.9756, 0.0702, 0.5227], ["O", "2a", 0.2272, 0.4942, 0.2047], ["O", "2a", 0.2465, 0.1372, 0.3733], ["O", "2a", 0.4568, 0.0162, 0.2787], ["O", "2a", 0.9326, 0.4989, 0.5293], ["N", "2a", 0.297, 0.0419, 0.3514], ["N", "2a", 0.7717, 0.4189, 0.302], ["N", "2a", 0.7726, 0.2825, 0.0779]], "relaxed_in": "r²SCAN+rVV10", "starting_structure": "a measured one from the Crystallography Open Database"}, "values": {"r²SCAN_gap_without_the_coupling_eV": 2.14, "r²SCAN_gap_with_the_coupling_eV": 2.14, "valence_top_at": "zone-boundary point k = (0.5, 0, 0)", "conduction_bottom_at": "Γ", "valence_spin_splitting_meV": 0, "valence_spin_splitting_coefficient_α_eV_Å": "under 0.05", "conduction_spin_splitting_meV": 0, "conduction_spin_splitting_coefficient_α_eV_Å": "under 0.05"}, "ground_state": {"method": "r²SCAN+rVV10", "program": "dft", "energy_above_hull_meV_per_atom": 209, "magnetic_order": "none"}, "notes_on_the_results": {"notes": ["Without the coupling, neither edge is a threefold level that lies clear of the other bands, so no split-off energy is given.", "Spins at the valence edge: the band's two branches lie within 1 meV of each other. Near the zone-boundary point k = (0.5, 0, 0) they have no splitting that is linear in k, or one with a coefficient under 0.05 eV Å.", "Spins at the conduction edge: the band's two branches lie within 1 meV of each other. Near Γ they have no splitting that is linear in k, or one with a coefficient under 0.05 eV Å.", "The remaining notes are on the crystal's structure and ground state.", "Its volume ends 5% smaller than in the measured structure from which it began. The calculation leaves out thermal and zero-point expansion."]}, "run_times": {"this_property": ["r²SCAN single point, 2 runs (76 atoms): 13 s (20 k-points) and 45 s (72 k-points) on 16 vCPUs (Intel Xeon).", "r²SCAN single point with band energies, 2 runs (76 atoms, 20 k-points): 18 s (bands at 36 k-points) and 59 s (bands at 64 k-points) on 16 vCPUs.", "r²SCAN+SOC single point with band energies (76 atoms, 20 k-points, with a search for the band edges over many further k-points): 4.5 min on 16 vCPUs (Intel Xeon).", "Together these used 1.8 vCPU-hours."]}}